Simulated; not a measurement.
{"formula": "Li3CrF6", "space_group": "Pna2_1", "property": "effective masses", "method": {"name": "HSE06 without spin–orbit coupling or phonons, as the bare bands' conductivity masses, averaged over each edge's carriers at 300 K", "program": "dft"}, "notes": ["Coordinates of k are in the reciprocal axes of the conventional cell.", "The remaining notes are on the crystal's structure and ground state.", "In our tests on five chlorides and bromides, the gap in r²SCAN with a U was up to 1.5 eV too narrow. We have tested no fluoride, whose gap may be several eV too narrow.", "r²SCAN+U can choose the wrong magnetic order, or give one to a crystal that really has none."], "caution": "Some of these results are doubtful; see the notes after them.", "values": {"electron_mass_mₑ": "over 50", "electron_density_of_states_mass_mₑ": 29, "effective_density_of_conduction_states_at_300_K_per_cm3": 4e+21, "hole_mass_mₑ": 27, "hole_mass_in_the_lightest_direction_mₑ": 17, "hole_mass_in_the_heaviest_direction_mₑ": "over 50", "hole_density_of_states_mass_mₑ": 19, "effective_density_of_valence_states_at_300_K_per_cm3": 2e+21}, "structure": {"cell": {"a": 9.499, "b": 8.376, "c": 4.97}, "sites": [["Li", "4a", 0.1017, 0.0521, 0], ["Li", "4a", 0.1256, 0.6397, 0.4911], ["Li", "4a", 0.1491, 0.4492, 0.9968], ["Cr", "4a", 0.1286, 0.2606, 0.4975], ["F", "4a", 0.0101, 0.4167, 0.6733], ["F", "4a", 0.022, 0.2559, 0.1714], ["F", "4a", 0.0229, 0.0924, 0.6528], ["F", "4a", 0.23, 0.4398, 0.3513], ["F", "4a", 0.2397, 0.2666, 0.8167], ["F", "4a", 0.249, 0.1111, 0.3167]], "relaxed_in": "r²SCAN+U (U = 1 eV on Cr)", "starting_structure": "a calculated one from the Materials Cloud three-dimensional crystals database, as copied in the data set Massive Atomic Diversity"}, "ground_state": {"method": "r²SCAN+U", "program": "dft", "energy_above_hull_meV_per_atom": 0, "magnetic_order": "antiferromagnetic", "kind_of_order_is_decided_in_this_method": false}, "notes_on_the_results": {"notes": ["Electrons at 300 K, from the DFT code's levels in HSE06, without spin–orbit coupling, which isn't set up here for magnets. The sums are on a k-mesh of 640 points, which is filled where there are carriers. HSE06's levels were found at 271 distinct points, and give a gap of 6.05 eV. The electrons lie in one valley at the zone-boundary point k = (0, 0.5, 0.5).", "Over all their valleys, the conductivity mass is 61 mₑ along c, 77 along a and 120 along b, with a harmonic mean of 81. The density-of-states mass is 29.4 mₑ, and so the complexity factor is 0.2, which is that mass over the conductivity mass's harmonic mean in all three directions, both unrounded, to the power 3/2. Somewhere among the calculated states within 0.1 eV of the edge, the band meets the next of its spin.", "A mass over 50 mₑ is only rough.", "The two spins' bands are images of each other, and valleys are counted in one spin. The masses are averaged over any magnetic domains, with the moments held in their order, which a real crystal may have lost at 300 K.", "Holes at 300 K, from the DFT code's levels in HSE06, without spin–orbit coupling, which isn't set up here for magnets. The sums are on a k-mesh of 640 points, which is filled where there are carriers. HSE06's levels were found at 274 distinct points, and give a gap of 6.05 eV. The holes lie in one valley at the zone-boundary point k = (0, 0.5, 0.5).", "Over all their valleys, the conductivity mass is 17.4 mₑ along a, 18.7 along c and over 1000 along b, with a harmonic mean of 27.0. The density-of-states mass is 18.8 mₑ, and so the complexity factor is 0.6, which is that mass over the conductivity mass's harmonic mean in all three directions, both unrounded, to the power 3/2. Somewhere among the calculated states within 0.1 eV of the edge, the band meets the next of its spin.", "Real carriers in bands so narrow often hop as small polarons, which are left out.", "The remaining notes are on the crystal's structure and ground state.", "The magnetic order is undecided, since the lowest states are too close to rank with confidence."], "on_the_method": {"known_error": "We have no test on magnets or on bands so narrow, and in our tests on 15 crystals without moments and with gaps over 1 eV, HSE06's electron masses were typically 10% from the measured ones, while holes' are less sure."}}, "run_times": {"this_property": ["HSE06 single point (40 atoms, 16 k-points, spin-polarised): 6.5 min on 16 vCPUs (AMD EPYC).", "HSE06 single point with band energies, 63 runs (40 atoms, 16 k-points, spin-polarised): from 8.4 min (bands at 6 k-points) to 15 min (bands at 9 k-points) on 16 vCPUs, summing to 12 h.", "Together these used 200 vCPU-hours."]}}